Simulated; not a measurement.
{"formula": "C14H12CdN6O6", "space_group": "P2_1/c", "property": "band gap", "method": {"name": "HSE06, without phonons or spin–orbit coupling, but for the values that name the coupling", "program": "dft", "known_error": ""}, "notes": ["HSE06's band edges were sought on its k-mesh, at points where the ground state's bands lie at or near their edges, and where its own levels pointed to a narrower gap. So a place that symmetry doesn't fix is usually taken from those bands, and is only rough.", "Coordinates of k are in the reciprocal axes of the conventional cell."], "structure": {"cell": {"a": 13.205, "b": 5.244, "c": 10.673, "beta": 99.74}, "sites": [["Cd", "2a", 0, 0, 0], ["C", "4e", 0.1972, 0.2441, 0.9445], ["C", "4e", 0.2026, 0.7019, 0.1588], ["C", "4e", 0.235, 0.0443, 0.0363], ["C", "4e", 0.3071, 0.6607, 0.2015], ["C", "4e", 0.3407, 0.0205, 0.0782], ["C", "4e", 0.3771, 0.677, 0.6613], ["C", "4e", 0.4096, 0.2085, 0.0381], ["O", "4e", -0.0142, 0.225, 0.6671], ["O", "4e", 0.0989, 0.231, 0.404], ["O", "4e", 0.4973, 0.7231, 0.4165], ["N", "4e", 0.1672, 0.6126, 0.5784], ["N", "4e", 0.2615, 0.1011, 0.4019], ["N", "4e", 0.3637, 0.1262, 0.4486], ["H", "4e", 0.0493, 0.5608, 0.8546], ["H", "4e", 0.0339, 0.2074, 0.747], ["H", "4e", 0.1452, 0.5825, 0.1913], ["H", "4e", 0.332, 0.5066, 0.2671], ["H", "4e", 0.4091, -0.02, 0.4248], ["H", "4e", 0.4589, 0.6976, 0.6939]], "relaxed_in": "r²SCAN+rVV10", "starting_structure": "a measured one from the Crystallography Open Database"}, "values": {"band_gap_eV": 3.22, "gap_type": "direct", "valence_top_at": "near k = (0, 0.43, 0)", "conduction_bottom_at": "near k = (0, 0.43, 0)", "least_direct_gap_eV": 3.22, "band_gap_with_spin_orbit_eV": 3.22}, "ground_state": {"method": "r²SCAN+rVV10", "program": "dft", "energy_above_hull_meV_per_atom": 206, "band_gap_eV": 2.36, "magnetic_order": "none"}, "notes_on_the_results": {"notes": ["The valence bands are as high at the zone-boundary point k = (0, 0.5, 0.5), to within 0.01 eV.", "The conduction bands are as low at the zone-boundary point k = (0.5, 0.5, −0.5), to within 0.01 eV.", "Spin–orbit coupling doesn't change the gap in r²SCAN on this structure, and so is taken not to change HSE06's."]}, "run_times": {"this_property": ["HSE06 single point with band energies (78 atoms, 18 k-points, bands at 7 k-points): 57 s on 32 vCPUs (Intel Xeon).", "r²SCAN single point, 2 runs (78 atoms): 12 s (16 k-points) and 24 s (60 k-points) on 16 vCPUs (Intel Xeon).", "r²SCAN single point with band energies, 3 runs (78 atoms, 16 k-points): from 10 s (bands at 8 k-points) to 28 s (bands at 27 k-points) on 16 vCPUs (Intel Xeon), summing to 66 s.", "r²SCAN+SOC single point with band energies (78 atoms, 16 k-points, with a search for the band edges over many further k-points): 47 s on 16 vCPUs (Intel Xeon).", "Together these used 70 vCPU-minutes.", "Of these, the runs added for a study of the band edges with spin–orbit coupling (methods run: r²SCAN, r²SCAN+SOC) used 40 vCPU-minutes.", "A calculation may also rest on runs that weren't added for it."]}}